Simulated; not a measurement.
{"formula": "SrSeO4", "space_group": "P2_1/c", "property": "refractive index and optical absorption", "method": {"name": "r²SCAN by independent particles, moved to HSE06's gap, without excitons, local fields, phonons or spin–orbit coupling", "program": "dft", "known_error": "In our tests on 54 crystals with direct gaps over 1.2 eV, it missed the refractive index measured below the gap by 3% on average, while Abbe numbers were about a quarter too high, and absorption near the edge was often only half the measured."}, "notes": ["The remaining notes are on the crystal's structure and ground state.", "The gap in r²SCAN is typically 20 to 30% too narrow, by our tests."], "values": {"refractive_index_at_long_wavelengths": 1.71, "electronic_permittivity": 2.93, "refractive_index_at_589_nm": 1.73, "refractive_index_at_589_nm_by_polarisation": {"along b": 1.71, "nearly perpendicular to the ab plane": 1.72, "at 8° from a": 1.76}, "birefringence_at_long_wavelengths": 0.048, "birefringence_at_589_nm": 0.051, "abbe_number": 59, "onset_of_direct_absorption_at_1_per_μm_eV": 6.68, "onset_above_band_gap_eV": 0.71, "onset_of_direct_absorption_at_10_per_μm_eV": 7.01, "direct_absorption_at_589_nm_per_μm": 0, "efficiency_of_an_ideal_solar_cell_0.5_μm_thick_by_direct_absorption_percent": 0.0}, "structure": {"cell": {"a": 6.87, "b": 7.355, "c": 8.665, "beta": 127.01}, "sites": [["Sr", "4e", 0.1789, 0.1568, 0.2796], ["Se", "4e", 0.3085, 0.6649, 0.1935], ["O", "4e", 0.1164, 0.6622, 0.6147], ["O", "4e", 0.1913, 0.5047, 0.2469], ["O", "4e", 0.3288, 0.6098, 0.0194], ["O", "4e", 0.4109, 0.2152, 0.1241]], "relaxed_in": "r²SCAN", "starting_structure": "a measured one from the Crystallography Open Database"}, "ground_state": {"method": "r²SCAN", "program": "dft", "energy_above_hull_meV_per_atom": 0, "magnetic_order": "none"}, "notes_on_the_results": {"notes": ["Every transition is moved up by 1.30 eV, which makes the least direct gap 5.99 eV, as in HSE06. That is also its band gap, to within 0.02 eV.", "The transition across r²SCAN's least direct gap, at Γ, is forbidden or nearly so: its Kane energy 2|p|²/m is under 0.01 eV. The first transition at that point whose mean Kane energy is 1 eV or more lies 0.73 eV higher.", "Direct absorption that is under 1 per μm, but can still matter in a thick piece, begins at the least direct gap of 5.99 eV.", "Some polarisation reaches 1 per μm at 6.63 eV, and at 6.74 eV all of them do, a spread of 0.12 eV.", "Up to 13 eV, the mean ε₂, smoothed, has peaks of 2.4 at 8.6 eV and 4.7 at 12.3 eV.", "The onsets share the error of HSE06's gap. In our tests on crystals other than halides to which it gave 4 to 6 eV, HSE06 missed 14 measured band gaps by 0.4 eV on average, nearly always too narrow, and 28 edges of absorption by as much, either way."]}, "run_times": {"this_property": ["HSE06 single point with band energies (24 atoms, 20 k-points, bands at 1 k-point): 67 s on 16 vCPUs (AMD EPYC).", "r²SCAN single point with independent-particle optics, 2 runs (24 atoms, 48 k-points): 28 s (1 k-point for the optics, 67 empty bands) and 10 min (94 empty bands) on 4 vCPUs (AMD EPYC).", "Together these used 61 vCPU-minutes."]}}